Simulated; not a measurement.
{"formula": "La3Pd4Al2", "space_group": "C2/m", "property": "Bader charges", "method": {"name": "r²SCAN, with Bader's analysis of the density", "program": "our DFT code", "known_error": "In our tests on over 100 crystals, our DFT code's and VASP's mean charges of an element differed by 0.01 e in the median, and by about 0.3 e at most, in perchlorates, where our DFT code's match a calculation with all the electrons."}, "notes": ["Sites are numbered by element in the order of the structure's list, and are given only where an element's atoms differ by 0.05 e or more.", "A Bader charge is not an oxidation state: in a salt it's usually smaller, and in an alloy it also counts how the atoms share the space.", "Our own script averages the atoms' charges, and gives any maximum of the density on a bond between two like atoms of a non-metal or metalloid to those atoms.", "Electrons between the atoms, as in an electride, count as an atom's unless the density has a maximum there."], "structure": {"cell": {"a": 10.564, "b": 4.392, "c": 8.818, "beta": 98.43}, "sites": [["La", "2a", 0, 0, 0], ["La", "4i", 0.3789, 0, 0.6167], ["Pd", "4i", 0.0892, 0, 0.6407], ["Pd", "4i", 0.2764, 0, 0.9109], ["Al", "4i", 0.3176, 0, 0.2101]], "relaxed_in": "r²SCAN", "starting_structure": "a calculated one from the Alexandria database"}, "values": {"mean_charges_e": {"La": 1.41, "Pd": -1.54, "Al": 0.96}, "charges_of_unlike_sites_e": {"La1": 1.54, "La2": 1.35, "Pd1": -1.5, "Pd2": -1.58}, "mean_basin_volumes_Å3": {"La": 23.4, "Pd": 25.7, "Al": 14.5}}, "ground_state": {"method": "r²SCAN", "program": "our DFT code", "energy_above_hull_meV_per_atom": 25, "magnetic_order": "none"}, "run_times": {"this_property": ["Our DFT code, r²SCAN single point with Bader charges (9 atoms, 480 k-points): 17 s on 16 vCPUs (AMD EPYC)."]}}